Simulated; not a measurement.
{"formula": "CrMnAs", "space_group": "P4/nmm", "property": "phonon spectrum", "method": {"name": "harmonic phonons by finite displacements in r²SCAN", "program": "The DFT code for the forces and phonopy 4.13 for the interpolation, with our own scripts for the force constants and sums", "known_error": "In our tests on crystals that r²SCAN makes magnetic metals, the highest optical frequency at Γ, without any longitudinal shift, was typically 4% from the measured one and at worst 19% (12 crystals), but it gave a stable ferromagnet (hcp Co) a large imaginary mode in two programs."}, "notes": ["The force constants are from frozen waves at 9 distinct wavevectors, on a superlattice that is at least 10 Å across.", "Its magnetic state has less symmetry than its space group, as has any distortion that comes with it, which can split modes, and where it makes two kinds of one named point, the softer is listed.", "The electrons are smeared by 0.15 eV, which weakens any anomaly that comes from the Fermi surface.", "The sums over the modes are given whether or not the crystal survives to each temperature, and leave out anharmonicity, thermal expansion, the electrons' part and the spins' part.", "The k-points can move a metal's low modes far: in our tests a denser mesh raised one by half in one metal, and made a large imaginary one real in another.", "An instability that the Fermi surface causes between the calculated wavevectors could be missed, as could a weak one to a uniform strain.", "The Debye temperature is that of a Debye spectrum with the same mean frequency, and can lie far from the usual one, which rests on the sound waves.", "The dispersion's lines are in the reciprocal axes of the conventional cell, and run from Γ up to the wave that doubles the primitive cell. A point with * is interpolated, which is least sure for the lowest branches, and can make a real mode imaginary. The moments make some equivalent directions unlike. Each line is only one of those, and its indices don't say which.", "The remaining notes are on the crystal's structure and ground state.", "r²SCAN puts the magnetic metals Cr, Fe and Co too low in energy beside many of their compounds, so one that has been made can seem unstable, most of all where that element is among its competing phases.", "r²SCAN can give a metal moments that are too large, or that the real one lacks, and can choose the wrong order.", "r²SCAN's large moments on Cr or Mn made several metals' volumes over 5% too large in our tests."], "caution": "Some of these results are doubtful; see the notes after them.", "values": {"has_imaginary_modes": false, "highest_frequency_cm-1": 271, "optical_frequencies_at_gamma_cm-1": [76, 87, 113, 123, 130, 133, 149, 191, 207, 208, 212, 222, 225, 229, 257], "frequencies_at_zone_boundary_cm-1": {"Z": [45, 45, 64, 76, 117, 119, 125, 129, 133, 134, 160, 191, 207, 220, 223, 228, 234, 271], "X": [75, 75, 98, 98, 120, 120, 125, 125, 142, 142, 180, 180, 202, 202, 236, 236, 254, 254], "R": [82, 82, 90, 90, 117, 117, 123, 123, 154, 154, 193, 193, 202, 202, 224, 224, 259, 259], "M": [102, 102, 104, 104, 120, 120, 120, 120, 157, 157, 180, 180, 182, 182, 243, 243, 260, 260], "A": [103, 103, 104, 104, 105, 105, 128, 128, 158, 158, 177, 177, 201, 201, 246, 246, 253, 253]}, "dispersion_cm-1": {"(ζ, 0, 0)": {"ζ = 0": [0, 0, 0, 76, 87, 113, 123, 130, 133, 149, 191, 207, 208, 212, 222, 225, 229, 257], "ζ = 1/8*": [15, 25, 46, 80, 92, 119, 121, 132, 132, 148, 191, 198, 207, 211, 220, 233, 234, 256], "ζ = 1/4*": [33, 51, 87, 89, 104, 113, 129, 133, 134, 141, 189, 192, 197, 216, 217, 238, 245, 255], "ζ = 3/8*": [54, 75, 92, 110, 114, 116, 124, 129, 133, 145, 182, 187, 196, 209, 227, 240, 252, 254], "ζ = 1/2": [75, 75, 98, 98, 120, 120, 125, 125, 142, 142, 180, 180, 202, 202, 236, 236, 254, 254]}, "(ζ, ζ, 0)": {"ζ = 0": [0, 0, 0, 76, 87, 113, 123, 130, 133, 149, 191, 207, 208, 212, 222, 225, 229, 257], "ζ = 1/8*": [39, 40, 62, 89, 95, 118, 126, 128, 137, 145, 185, 198, 204, 218, 220, 233, 235, 256], "ζ = 1/4*": [73, 75, 100, 108, 110, 122, 124, 135, 140, 143, 176, 189, 193, 210, 231, 242, 245, 256], "ζ = 3/8*": [95, 101, 103, 109, 111, 119, 125, 127, 153, 163, 164, 183, 187, 193, 240, 243, 256, 259], "ζ = 1/2": [102, 102, 104, 104, 120, 120, 120, 120, 157, 157, 180, 180, 182, 182, 243, 243, 260, 260]}, "(0, 0, ζ)": {"ζ = 0": [0, 0, 0, 76, 87, 113, 123, 130, 133, 149, 191, 207, 208, 212, 222, 225, 229, 257], "ζ = 1/8*": [15, 15, 35, 75, 86, 113, 123, 131, 133, 150, 191, 199, 207, 217, 222, 225, 229, 260], "ζ = 1/4*": [29, 29, 68, 72, 83, 115, 121, 132, 132, 151, 183, 191, 207, 219, 223, 228, 228, 265], "ζ = 3/8*": [40, 40, 67, 79, 100, 116, 120, 130, 133, 149, 166, 191, 207, 219, 223, 228, 233, 270], "ζ = 1/2": [45, 45, 64, 76, 117, 119, 125, 129, 133, 134, 160, 191, 207, 220, 223, 228, 234, 271]}}, "density_of_states": {"bin_width_cm-1": 20, "percent_of_modes": [0, 1, 2, 4, 10, 15, 16, 8, 5, 11, 7, 10, 11, 2]}, "mean_frequency_cm-1": 159, "mean_frequency_by_element_cm-1": {"Cr": 182, "Mn": 136, "As": 161}, "debye_temperature_of_the_mean_frequency_K": 306, "widest_gap_cm-1": 0, "zero_point_energy_meV_per_atom": 29.7, "vibrational_free_energy_meV_per_atom": {"50 K": 29, "100 K": 26, "200 K": 6, "298 K": -24, "600 K": -160, "1000 K": -400}, "vibrational_entropy_J_per_K_mol_atoms": {"50 K": 3.1, "100 K": 11.3, "200 K": 24.9, "298 K": 34.1, "600 K": 51.0, "1000 K": 63.7}, "isochoric_heat_capacity_J_per_K_mol_atoms": {"50 K": 7.3, "100 K": 16.3, "200 K": 22.1, "298 K": 23.6, "600 K": 24.6, "1000 K": 24.8}, "isochoric_specific_heat_at_298_K_J_per_g_K": 0.389, "mean_on_site_force_constant_N_per_m": {"Cr": 112, "Mn": 66, "As": 131}, "rms_displacement_along_one_axis_at_298_K_Å": {"Cr": 0.09, "Mn": 0.104, "As": 0.086}, "rms_displacement_along_one_axis_at_0_K_Å": {"Cr": 0.046, "Mn": 0.05, "As": 0.041}, "rms_displacement_by_axis_at_298_K_Å": {"Cr": {"c": 0.082, "perpendicular to c": 0.093}, "Mn": {"c": 0.085, "perpendicular to c": 0.112}, "As": {"c": 0.078, "perpendicular to c": 0.091}}}, "structure": {"origin_choice": 2, "cell": {"a": 3.883, "c": 6.407}, "sites": [["Cr", "2a", 0.75, 0.25, 0], ["Mn", "2c", 0.25, 0.25, 0.3387], ["As", "2c", 0.25, 0.25, 0.733]], "relaxed_in": "r²SCAN", "starting_structure": "a calculated one from the Open Quantum Materials Database"}, "ground_state": {"method": "r²SCAN", "program": "dft", "energy_above_hull_meV_per_atom": 33, "magnetic_order": "antiferromagnetic"}, "notes_on_the_results": {"notes": ["The zone's boundary is listed only where a wave doubles the cell. The softest mode there has 36% of its kinetic energy on As, 35% on Mn and 29% on Cr, and moves the atoms mostly perpendicular to c.", "The spectrum has no gap wider than 6 cm⁻¹.", "It's calculated as a metal, without LO–TO splitting, so if the real crystal has a gap, the top of each band of modes may be too low.", "The forces are those of its calculated antiferromagnetic order at 0 K.", "The remaining notes are on the crystal's structure and ground state.", "In its magnetic order, a distortion strains the crystal by up to 0.5% and shifts atoms by up to 0.05 Å, which is averaged out in the structure that is given."]}, "run_times": {"this_property": ["r²SCAN single point, 37 runs (spin-polarised): from 25 s (6 atoms, 1,024 k-points) to 8.3 min (24 atoms, 256 k-points) on 16 vCPUs, summing to 81 min.", "phonopy, phonon spectrum and thermal properties from given force constants (6 atoms): 4 s on 4 vCPUs (AMD EPYC).", "phonopy, phonon density of states from given force constants (6 atoms): 2 s on 4 vCPUs (AMD EPYC).", "phonopy, phonon dispersion from given force constants (6 atoms): 2 s on 4 vCPUs (AMD EPYC).", "Together these used 22 vCPU-hours."]}}